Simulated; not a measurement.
{"molecule": "SnH3(OiPr)", "what": "The cross section and rate for the ionisation of trihydrido(isopropoxo)tin by electrons, with its polarisability, in the gas", "formula": "C3H10OSn", "ligands": {"OiPr": "isopropoxo"}, "about": "Each species is calculated as one molecule in vacuum, in its lowest form found. Molecules are chosen to fill series, and some have never been made.", "series": ["The ions of MH3(OiPr), in the gas", "The ions of Sn(OiPr)X3, in the gas", "The ions of SnH3X, in the gas"], "method": {"structure": "The lowest form found of the neutral, a singlet, from starts that the learned potential OrbMol-v2 proposed. It was relaxed in ωB97X-D3(BJ), in PySCF.", "cross_section": "The binary-encounter-Bethe (BEB) model of Kim and Rudd (Phys. Rev. A 50, 3954), a formula with no fitted constant, on the binding and kinetic energies of Hartree–Fock orbitals from PySCF 2.15.1. Those are in def2-TZVP. The level with the largest share (92%) of the orbital that ωB97X-D3(BJ)'s ion lacks is moved to ωB97M-V's vertical ionisation energy, as is any that lies above that, and the others keep Hartree–Fock's energies, which are often too deep. The rates depend strongly on those levels, so they're rougher than the peak. It's the total over all the ions that a collision gives, but leaves out excitation followed by autoionisation. Orbitals of like energies are listed together. Atoms beyond Ne have that basis uncontracted, and SBKJC core potentials, after Huo and Kim (Chem. Phys. Lett. 319, 576). Ionisation from those cores is left out.", "on_G₀W₀'s_levels": "The same sum, on ωB97X-D3(BJ)'s orbitals in that basis, with their binding energies from PySCF's G₀W₀ (density-fitted, by analytic continuation), and with no level moved. Each estimates a band of the photoelectron spectrum, without spin–orbit coupling, though beyond about 20 eV a real band often breaks up into satellites. Levels that DFT puts deeper than 40 eV only keep DFT's energies, and are marked so. A level's make-up is Löwdin's, in the free atoms' orbitals.", "dipole_and_polarisability": "ωB97M-V without its VV10 term, in PySCF, with all electrons in x2c-TZVPPall and diffuse functions. The polarisability is the electronic part alone, from the dipole in small static fields."}, "checks_against_measurements": ["On 13 measured peak cross sections of main-group molecules (etchants, CO2 and halides of Si, Ga, Ge and Sn), BEB on Hartree–Fock's levels is off by a mean of 1.54 Å² (20.6%), and it misses the limits that were set beforehand (20% in values, 50% in their differences, and 85% of those with the right sign). Its mean signed error is -9.8%, and its largest is 3.71 Å². Its differences between related molecules are 38% off, and 10 of the 11 that are clearly not zero have the right sign. On those 13, BEB on G₀W₀'s levels is off by 22.7%, and misses the limits too. On 7 more (alcohols, oxides of nitrogen and C2H2), which are too few to judge, the two are off by 12.5% and 20.6%, or 16.1% and 19.5% with a rough value for SiMe4.", "The rates, and the cross sections away from the peak, aren't checked.", "On 240 measured photoelectron bands up to 20 eV, of 50 small closed-shell molecules with no metal (matched in order), G₀W₀ is off by a mean of 0.24 eV (1.6%) and at most 1.0 eV, which passes the limit of 3% that was set beforehand. On 58 measured first bands of closed shells, many with heavy atoms, G₀W₀ is off by a mean of 0.15 eV (1.3%) and at most 0.5 eV, which passes the limit of 3% that was set beforehand. Radicals' aren't checked.", "On 16 measured polarisabilities (of hydrides, halides, three metallocenes and OsO4), ωB97M-V is off by a mean of 0.31 Å³ (3.6%), which passes the limit of 6% that was set beforehand, as do its trends. It had no case like this one, so this counts as unchecked."], "vertical_ionisation_energy_eV": {"ωB97M-V": 9.51, "PBE0-D3(BJ)": 9.3, "r²SCAN-D4": 9.18, "B2GP-PLYP-D3(BJ)": 9.62, "CCSD(T)": 9.66}, "Hartree–Fock_orbitals_[binding_eV,kinetic_eV,electrons]": [[11.2, 46.6, 2, "moved to the ionisation energy"], [11.6, 46.0, 2], [12.4, 16.1, 2], [12.6, 18.9, 2], [13.7, 34.1, 4], [14.2, 37.6, 2], [14.5, 27.3, 2], [15.9, 30.0, 2], [16.4, 32.0, 2], [17.0, 26.9, 2], [18.9, 21.3, 2], [21.3, 38.0, 2], [25.3, 35.0, 2], [27.9, 40.4, 2], [35.5, 67.0, 2], [305.7, 436.0, 6], [558.4, 794.5, 2]], "BEB_cross_section_Å²": {"10 eV": 0.0559, "12 eV": 0.327, "15 eV": 1.62, "20 eV": 4.83, "30 eV": 9.62, "50 eV": 13.5, "70 eV": 14.3, "100 eV": 13.8, "200 eV": 10.9, "500 eV": 6.37, "1000 eV": 3.85}, "its_peak": {"eV": 74, "Å²": 14.3}, "BEB_rate_coefficient_for_Maxwellian_electrons_m³_per_s": {"kT = 2 eV": {"value": 2.6e-16, "with_the_methods'_highest_and_lowest_ionisation_energies": [2.5e-16, 2.9e-16]}, "kT = 3 eV": {"value": 2.4e-15, "with_the_methods'_highest_and_lowest_ionisation_energies": [2.3e-15, 2.5e-15]}, "kT = 5 eV": {"value": 1.7e-14, "with_the_methods'_highest_and_lowest_ionisation_energies": [1.7e-14, 1.7e-14]}, "kT = 10 eV": {"value": 9.5e-14, "with_the_methods'_highest_and_lowest_ionisation_energies": [9.4e-14, 9.6e-14]}}, "on_G₀W₀'s_levels": {"G₀W₀_levels_[binding_eV,kinetic_eV,electrons,make-up]": [[9.9, 53.3, 2, "66% O 2p"], [10.5, 50.3, 2, "56% O 2p, 20% C 2p"], [12.0, 17.7, 4, "56% H 1s, 28% Sn 5p"], [12.7, 33.9, 2, "54% C 2p, 33% H 1s"], [13.0, 32.6, 2, "38% C 2p, 36% H 1s"], [13.2, 36.3, 2, "39% C 2p, 27% O 2p"], [13.8, 27.7, 2, "58% C 2p, 37% H 1s"], [14.7, 31.2, 2, "56% C 2p, 22% H 1s"], [15.3, 32.0, 2, "52% C 2p, 23% H 1s"], [15.8, 27.3, 2, "48% C 2p, 27% H 1s"], [17.5, 20.1, 2, "32% Sn 5s, 32% H 1s"], [19.2, 37.5, 2, "28% H 1s, 25% C 2s"], [22.4, 35.8, 2, "48% C 2s, 32% H 1s"], [24.3, 41.9, 2, "51% C 2s, 22% H 1s"], [29.9, 66.4, 2, "61% O 2s"], [279.7, 435.5, 6, "99% C 1s", "DFT's"], [522.1, 793.9, 2, "100% O 1s", "DFT's"]], "BEB_cross_section_Å²": {"10 eV": 0.00841, "12 eV": 0.345, "15 eV": 2.07, "20 eV": 5.78, "30 eV": 11.0, "50 eV": 15.0, "70 eV": 15.7, "100 eV": 15.2, "200 eV": 11.9, "500 eV": 6.88, "1000 eV": 4.15}, "its_peak": {"eV": 71, "Å²": 15.7}, "BEB_rate_coefficient_for_Maxwellian_electrons_m³_per_s": {"kT = 2 eV": 3.1e-16, "kT = 3 eV": 2.8e-15, "kT = 5 eV": 2e-14, "kT = 10 eV": 1.1e-13}, "agreement": "Its first level, at 9.91 eV, is 4% above ωB97M-V's vertical ionisation energy. Its peak is 10% above that on Hartree–Fock's levels, and its rate at kT = 3 eV is 20% above theirs."}, "in_ωB97M-V": {"dipole_moment_D": 1.3, "mean_polarisability_Å³": 12.4}, "atoms_in_ωB97X-D3(BJ)_Å": "Sn 0.000 0.000 0.000; H 0.700 -1.412 -0.656; H -1.538 0.341 -0.634; H 1.053 1.333 -0.142; C -0.052 -1.480 3.982; C 0.579 -1.180 2.628; C 1.939 -0.499 2.770; O -0.332 -0.364 1.900; H -1.033 -1.960 3.846; H -0.202 -0.543 4.543; H 0.589 -2.149 4.578; H 0.725 -2.140 2.090; H 1.824 0.473 3.275; H 2.635 -1.121 3.356; H 2.405 -0.320 1.786", "run_times": ["ωB97X-D3(BJ) relaxations of a neutral species, with its vibrations, and its single points in four functionals and with spin–orbit coupling, and its ions at that structure, its Hartree–Fock orbitals and its dipole in small fields, in PySCF (15 atoms): 330 s on 8 vCPUs (AMD EPYC).", "ωB97X-D3(BJ) single points of a neutral and its cation, with the neutral's Hartree–Fock orbitals and G0W0 levels, in PySCF (15 atoms): 82 s on 4 vCPUs (Intel Xeon)."]}